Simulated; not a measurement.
{"formula": "ZnCr2S4", "space_group": "Fd-3m", "property": "the elastic constants, and the bulk, shear and Young's moduli, in a hybrid", "method": {"name": "small strains in a hybrid, starting from the crystal as relaxed in r²SCAN0", "program": "dft", "run_in": "r²SCAN0", "as_run": ["The DFT code strained the relaxed crystal in r²SCAN0. Its stresses aren't corrected for its coarse k-mesh, since r²SCAN may not hold this insulator's state."], "in_general": "The crystal is strained slightly along each independent direction, in the hybrid that relaxed it and its own magnetic order. Each cell's atoms are relaxed on a coarse k-mesh, and r²SCAN's change of stress on a fine one corrects for that, except in a magnetic or correlated insulator, or where a strain nearly closes r²SCAN's gap. The moduli are Hill's means at 0 K. The DFT code relaxes the crystal and each strained cell's atoms, and gives the stresses. Our own scripts combine them and fit the constants."}, "caution": "Some of these results are doubtful; see the notes after them.", "structure": {"origin_choice": 2, "cell": {"a": 10.004}, "sites": [["Zn", "8a", 0.125, 0.125, 0.125], ["Cr", "16d", 0.5, 0.5, 0.5], ["S", "32e", 0.2596, 0.2596, 0.2596]], "relaxed_in": "r²SCAN0", "starting_structure": "a measured one from the Crystallography Open Database"}, "values": {"bulk_modulus_in_GPa": 101, "shear_modulus_in_GPa": 50, "Young's_modulus_in_GPa": 129}, "notes_on_the_results": {"notes": ["The DFT code strained the relaxed crystal in r²SCAN0. Its stresses aren't corrected for its coarse k-mesh, since r²SCAN may not hold this insulator's state.", "Elastic constants in GPa (atoms relaxed under strains of about 1%): C₁₁ = 151, C₁₂ = 75.4, C₄₄ = 60.4.", "A polycrystal, by Hill's mean: bulk modulus 101 GPa, shear modulus 50.2 GPa, Young's modulus 129 GPa, Poisson's ratio 0.29."]}, "run_times": {"this_calculation": ["r²SCAN0 relaxation in a fixed cell for the elastic constants, 3 runs (14 atoms, 3×3×3 k-mesh, spin-polarised): from 24 s (2 steps) to 2.0 min (3 steps) on 16 vCPUs, summing to 2.9 min."]}}